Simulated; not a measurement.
{"subject": "Segregation of F to the coincidence interface of Cu(111) with Al-terminated α-Al2O3(0001)", "series": ["Guests at the coincidence interface of Cu(111) with Al-terminated α-Al2O3(0001), in which the guest changes", "F at the interfaces of Cu (fcc), in which the other material or the faces that meet changes"], "method": "Plane-wave PAW r²SCAN, at a cutoff of 570 eV, with no spin–orbit coupling, zero-point energy or entropy. The periodic cell has 175 sites and one guest for every 0.72 nm² of the interface, 9.1 Å from its images. Its size is fixed, and its second interface, whose atoms are held, is 15.0 Å away across the Cu. The learned potential PET-MAD proposed forms at the interface from 64 starts. r²SCAN relaxed 6 of those forms, mostly the likeliest to be lowest. The perfect crystal, in a cell of 108 sites, was searched likewise. The starts had the guest both on sites and in holes, and an atom that it replaces goes to the perfect crystal. A guest beside a vacancy wasn't tried, and a large one may lie lower there. Nor was it tried on the sites of the Al2O3 or inside that, where it may lie lower. Relaxations ran to 0.015 eV/Å, looser than the program's default, on 6 k-points with a Gaussian smearing of 0.25 eV. Each energy is a single point on 33 k-points, at a smearing of 0.15 eV, with a search for lower electronic states, extrapolated to no smearing. In those the program solves a few k-points and interpolates to the rest, which isn't its default, and the search's trials take a coarser mesh. The other cells' meshes are about as dense. The other methods are such single points on r²SCAN's lowest structures, scaled to their own volume of Cu: PBEsol (510 eV, lengths × 0.9964) and RPBE (510 eV, lengths × 1.0269). Neighbours are an element's atoms up to 1.25 times as far as its nearest. A segregation energy is a form's energy less that of the guest's lowest form in the perfect crystal, so a negative one means that the interface binds it. Whether the guest would dissolve or precipitate isn't tested.", "known_errors": "In our tests on 6 cases at interfaces, twice the area moved the lowest segregation energy by 0.04 eV on average (8% of the mean size, and at most 0.11 eV), and the change in the work of separation by 0.07 eV on average (8% of the mean size, and at most 0.18 eV). Harder searches on other potentials found a form over 0.05 eV lower, in the bulk or at the interface, in none of 20 random cases, and on the faces in 4 of 20. None of those tests had a compound wire or SiO2. ", "lab_check": "Too few measurements could be compared to pass or fail our segregation energies at interfaces. Against the only one, a loosely measured enthalpy at Al's interface with Al₂O₃, r²SCAN bound the guest too weakly, by 57% of the measured size.", "clean_interface": {"method": "r²SCAN", "surface_cells_of_wire_and_partner": [13, 4], "angle_between_their_shortest_lattice_vectors_deg": 13.9, "wire_strain_percent": 0, "partner_principal_strains_percent": [-4.2, -4.2], "wire_thickness_A": 15.0, "partner_thickness_A": 10.1, "wire_atoms_in_a_full_layer": 13, "wire_atoms_added_at_the_interface": 4, "wires_outer_layers": [{"atoms": 4, "spacing_from_the_partners_first_layer_A": 0.79}, {"atoms": 13, "spacing_from_the_partners_first_layer_A": 2.64}], "pairs_across_the_interface": {"Cu-Al": {"shortest_A": 2.63, "within_3.04_A": {"pairs_per_nm2": 30.6, "mean_A": 2.77}}, "Cu-O": {"shortest_A": 2.0, "within_2.38_A": {"pairs_per_nm2": 16.7, "mean_A": 2.08}}}, "work_of_separation_J_m2": 1.68, "parted_face": "The faces keep the interface's own arrangement or number of atoms, so they aren't both perfect.", "work_of_adhesion_against_a_perfect_face_J_m2": 1.05, "work_of_parting_one_layer_within_the_wire_J_m2": 2.94, "found_by": "learned potentials' searches over translations and the number of the wire's atoms, with the lowest forms relaxed in r²SCAN. The orientation and termination were chosen, and the interface was kept sharp.", "works_between_the_materials": "They're of this form in a slab with the oxide's far face bare, since a second interface raises them."}, "in_the_perfect_crystal": [{"form": "in place of Cu", "r²SCAN": {"site_without_the_guest": {"neighbours": "12 Cu at a mean 2.53 Å", "Voronoi_volume_A3": 11.4}, "guest_off_that_site_A": 0.41, "guest_to_neighbours_A": {"Cu": [2.27, 2.3, 2.31, 2.34, 2.56, 2.56, 2.62, 2.62, 2.81, 2.83, 2.84]}, "guest_Voronoi_volume_A3": 11.7, "largest_move_of_the_host_A": 0.05, "guest_Bader_charge_e": -0.75}}, {"form": "interstitial", "r²SCAN": {"nearest_site_of_the_clean_cell_A": 1.54, "guest_to_neighbours_A": {"Cu": [1.92, 1.92, 1.93, 1.93]}, "guest_Voronoi_volume_A3": 9.8, "largest_move_of_the_host_A": 0.38, "guest_Bader_charge_e": -0.76, "above_the_lowest_eV": 0.9}}], "at_the_interface": [{"form": "interstitial, 0.2 Å from the plane", "such_places_per_nm2": 4.17, "r²SCAN": {"nearest_site_of_the_clean_cell_A": 1.38, "guest_to_neighbours_A": {"Al": [1.71], "Cu": [2.02, 2.29, 2.3]}, "guest_Voronoi_volume_A3": 12.0, "largest_move_of_the_host_A": 0.4, "guest_Bader_charge_e": -0.88, "segregation_energy_eV": -2.46}}, {"form": "interstitial, 0.3 Å from the plane", "such_places_per_nm2": 1.39, "r²SCAN": {"nearest_site_of_the_clean_cell_A": 1.36, "guest_to_neighbours_A": {"Al": [1.72], "Cu": [2.14, 2.14, 2.15]}, "guest_Voronoi_volume_A3": 11.6, "largest_move_of_the_host_A": 0.36, "guest_Bader_charge_e": -0.89, "segregation_energy_eV": -2.41}}, {"form": "in place of Cu, 0.5 Å from the plane", "such_places_per_nm2": 4.17, "r²SCAN": {"site_without_the_guest": {"neighbours": "10 Cu at a mean 2.55 Å and 1 Al at a mean 2.68 Å", "Voronoi_volume_A3": 12.6}, "guest_off_that_site_A": 1.21, "guest_to_neighbours_A": {"Al": [1.72]}, "guest_Voronoi_volume_A3": 14.7, "largest_move_of_the_host_A": 0.41, "guest_Bader_charge_e": -0.9, "segregation_energy_eV": -2.35}}, {"form": "off its site, 0.3 Å from the plane, with one Cu site left empty 2.5 Å away", "such_places_per_nm2": 4.17, "r²SCAN": {"site_without_the_guest": {"neighbours": "3 O at a mean 2.09 Å, 3 Cu at a mean 2.42 Å and 4 Al at a mean 2.76 Å", "Voronoi_volume_A3": 11.8}, "guest_off_that_site_A": 2.49, "guest_to_neighbours_A": {"Al": [1.72], "Cu": [1.95, 2.26]}, "guest_Voronoi_volume_A3": 12.5, "largest_move_of_the_host_A": 0.51, "guest_Bader_charge_e": -0.87, "segregation_energy_eV": -2.33}}, {"form": "off its site, 0.3 Å from the plane, with one Cu site (the tightest) left empty 2.2 Å away", "such_places_per_nm2": 1.39, "r²SCAN": {"site_without_the_guest": {"neighbours": "3 O at a mean 2.07 Å, 3 Cu at a mean 2.39 Å and 4 Al at a mean 2.75 Å", "Voronoi_volume_A3": 11.4}, "guest_off_that_site_A": 2.25, "guest_to_neighbours_A": {"Al": [1.73], "Cu": [2.05, 2.05, 2.51]}, "guest_Voronoi_volume_A3": 12.6, "largest_move_of_the_host_A": 0.35, "guest_Bader_charge_e": -0.87, "segregation_energy_eV": -2.28}}, {"form": "off its site, 0.3 Å from the plane, with one Cu site left empty 1.8 Å away", "such_places_per_nm2": 4.17, "r²SCAN": {"site_without_the_guest": {"neighbours": "10 Cu at a mean 2.48 Å", "Voronoi_volume_A3": 11.8}, "guest_off_that_site_A": 1.81, "guest_to_neighbours_A": {"Al": [1.75], "Cu": [2.04, 2.29, 2.32]}, "guest_Voronoi_volume_A3": 12.8, "largest_move_of_the_host_A": 0.34, "guest_Bader_charge_e": -0.89, "segregation_energy_eV": -2.11}}], "lowest_form": {"segregation_energy_eV": {"r²SCAN": -2.46, "PBEsol": -2.15}, "agreement": "The methods agree on the sign. In r²SCAN and PBEsol the interface binds the guest. They span 0.31 eV, or 13% of the largest."}, "cohesion": {"method": "The cell is parted between its two materials by 13 Å of vacuum, with a dipole correction, and relaxed. The change in the work of separation is the guest's energy on the faces less that in its lowest form at the interface (Rice and Wang's measure), so a positive one strengthens it and a negative one embrittles it. This is ideal brittle parting, with no plasticity, and it matters only as far as the guest gathers there. r²SCAN relaxed 5 of the potential's forms on the faces. Places that would also send a loosely bound Cu atom of the face to the perfect crystal aren't counted. The two materials stay joined at the cell's second interface.", "lab_check": "This sort missed its lab check, of the sign of a guest's effect on adhesion. With the guest in the lowest form that counted on either face, r²SCAN (in some cases r²SCAN+rVV10) had the right sign in 12 of 13 cases where it lowers a measured adhesion, and in 6 of 11 where it raises one (3 of 11 before we found values on oxides' faces unsound, and stopped counting them). With the guest kept on the wire's face those were 9 of 13 and 9 of 11. Most of the measurements are loose, and a bare face can be far more reactive than a real one.", "doubts": ["Some of these results are doubtful; see the notes after them."], "with_the_guest_on_the_face_of_the_wire": {"form": "added, 1.5 Å beyond the outermost plane of the face of Cu, which is only of adatoms", "r²SCAN": {"guest_to_neighbours_A": {"Cu": [1.91, 1.91]}, "largest_move_of_the_host_A": 0.12, "guest_Bader_charge_e": -0.71, "change_in_work_function_eV": 0.73, "segregation_energy_eV": -3.1}, "change_in_work_of_separation_eV_per_guest": {"r²SCAN": -0.64, "PBEsol": -1.04}, "at_this_coverage": {"r²SCAN": {"J_m2": -0.14, "percent_of_the_clean_work": -8.5}}, "agreement": "The methods agree on the sign. In r²SCAN and PBEsol it lowers the work of this parting, which may not be the easiest. They span 0.40 eV, or 38% of the largest."}, "with_the_guest_on_the_face_of_the_other_material": "No value is given. In this cell a guest there can trade electrons with the wire, through the second interface, which it couldn't once they were parted. ", "notes_on_the_results": {"doubts": ["Relaxed again without the guest, the host of the form on the Cu ends in another form, 0.45 eV below the clean parted cell in r²SCAN. The guest's energies there count from that host. If it takes that form only once the guest has gone, they're too high by as much.", "So its faces are metastable, and the value of a guest that disturbs them is unsure by up to about 0.6 eV."]}}, "structure": {"about": "The lowest form at the interface, relaxed in r²SCAN, in Å, from the guest outwards. The interface is normal to z.", "cell": [[8.849, 2.19, 0.0], [-6.321, 6.569, 0.0], [0.0, 0.0, 25.072]], "atoms": "F 0.00 0.00 0.00; Al -0.28 -0.07 1.69; Cu -1.17 -0.61 -1.53; Cu 1.59 -0.50 -1.57; Cu 0.27 1.76 -1.45; O 1.31 0.25 2.15; Cu 2.50 -0.98 0.52; O -1.42 1.13 2.07; O -0.84 -1.63 2.06; Cu -1.01 2.55 0.53; Cu -2.38 -1.76 0.51; Cu 0.30 -2.73 -1.37; Cu -2.27 1.74 -1.40; O 1.77 -2.19 2.05; Cu 0.26 0.24 -3.46; O 0.44 2.78 2.05; Cu 2.83 1.70 -1.24; Cu -3.57 -0.47 -1.24; Al 1.57 1.76 3.04; Cu -2.22 -2.81 -1.51; O -3.21 -0.84 2.08; Al 0.31 -2.65 3.01; Cu 2.84 -2.67 -1.24; Al 2.22 -0.80 3.37; Cu -0.96 -1.98 -3.50; Cu -2.29 0.27 -3.45; Al -2.88 0.66 3.01; O 3.63 -0.48 2.10; Cu 1.55 -1.98 -3.46; Al -0.97 2.48 3.35; O 3.04 2.18 2.09; Cu 4.12 -0.45 -1.23; Cu -0.99 2.43 -3.46; Cu 1.56 3.87 -1.23; Al 4.09 1.02 1.36; Al -2.23 -1.91 3.34; Cu 1.57 2.41 -3.40; Cu 2.84 0.28 -3.43; O 0.18 1.41 4.27; O 0.69 -1.27 4.26; O -1.96 3.54 2.08; O -1.87 -0.37 4.25; O -4.00 1.67 2.02; Al -3.50 3.18 1.37; O 2.56 0.73 4.30; Al -0.33 -0.08 5.19; Cu -4.71 1.75 -1.51; Cu -3.51 -1.94 -3.40; O -1.07 -2.98 4.26; O -2.47 2.02 4.26; Cu -3.50 2.47 -3.47; O 1.96 3.11 4.27; Cu 4.08 -1.91 -3.39; Cu 0.29 -1.20 -5.51; Cu -0.99 0.98 -5.50; Cu -5.58 1.25 0.54; O 3.36 -1.88 4.27; O 1.29 -3.65 4.25; Cu 1.56 0.98 -5.49; Al 4.74 -1.54 3.02; Cu -4.77 0.24 -3.42; O -4.23 0.32 4.26; Cu -2.24 -1.21 -5.49; Al 1.58 1.74 5.63; Cu 5.35 -2.66 -1.40; Al 0.30 -2.63 5.62; Cu 2.82 -1.20 -5.47; Al -2.85 0.66 5.62; Cu 0.29 3.15 -5.50; Al -5.39 1.38 3.34; Cu -0.98 -3.41 -5.51; O 1.06 0.24 6.48; O 6.18 -1.09 2.03; Cu -3.51 0.99 -5.50; Cu 1.54 -3.40 -5.50; O 5.13 -0.18 4.26; O -0.74 -1.44 6.48; O -1.30 0.96 6.48; Al 4.11 1.02 5.18; Cu -2.24 3.19 -5.48; Al 2.83 -3.36 5.18; Cu 4.09 0.98 -5.47; O -6.38 2.43 2.06; O 1.86 -2.33 6.48; O 0.53 2.94 6.48; O -3.36 -0.84 6.47; Cu -6.06 2.42 -3.45; O 3.69 -0.35 6.48; O 3.13 2.06 6.48; Al 4.73 -1.54 5.62; O 5.72 -2.56 4.26; Cu -0.98 -0.47 -7.55; O -2.10 3.53 6.48; Al 7.24 -2.27 1.36; Cu 1.56 -0.47 -7.55; Cu 6.61 -1.99 -3.48; Cu 0.30 1.72 -7.54; Cu 5.35 -1.20 -5.48; Al -0.32 -0.07 7.75; O -3.90 1.85 6.47; Al 2.20 -0.81 7.51; Al -0.96 2.48 7.52; Cu 0.29 -2.66 -7.55; Cu -2.23 1.72 -7.54; Al -2.22 -1.90 7.51; Cu -6.03 0.98 -5.48; Cu 2.83 1.72 -7.53; Cu -2.23 -2.66 -7.55; Cu -3.50 -0.47 -7.54; Cu 2.82 -2.65 -7.54; Cu 4.09 -0.47 -7.52; Cu 1.56 3.90 -7.55; O 0.79 -1.10 8.68; O 0.01 1.40 8.67; Al 4.10 1.02 7.74; O -1.75 -0.53 8.69; O 2.66 0.56 8.65; Al -3.49 3.20 7.75; Cu -4.77 1.72 -7.54; O 6.29 -1.23 6.47; Al 7.26 -2.27 5.18; O -2.37 2.17 8.67; O -1.27 -2.98 8.68; Al -5.39 1.38 7.51; O 3.15 -1.90 8.69; O -0.52 3.85 8.67; O -6.53 2.44 6.48; Al 1.58 1.74 9.22; O 2.04 3.29 8.69; Cu 0.29 0.28 -9.58; Al 0.30 -2.63 9.22; Cu 5.35 -2.66 -7.54; Al -2.86 0.64 9.22; O -4.42 0.30 8.65; Cu -0.96 -1.93 -9.60; Cu -2.24 0.26 -9.60; Cu 1.56 -1.92 -9.60; Cu -0.97 2.46 -9.60; Cu 2.82 0.26 -9.58; Cu 1.57 2.45 -9.60; O 5.21 -0.01 8.65; O -4.93 2.75 8.68; Cu -3.49 -1.93 -9.58; Al 4.72 -1.53 9.22; Cu -3.48 2.46 -9.58; Cu 4.09 -1.91 -9.60; Cu -4.76 0.28 -9.58; Al 7.25 -2.27 7.75; Cu -1.01 -0.46 11.29; Cu 1.53 -0.45 11.29; Cu 0.29 1.72 11.44; Cu -6.02 2.46 -9.60; Cu 0.28 -1.14 -11.62; Cu -0.98 1.00 -11.65; Cu 1.56 0.98 -11.62; Cu -2.24 1.77 11.44; Cu 6.61 -1.94 -9.58; Cu -2.20 -2.66 11.29; Cu 0.30 -2.63 11.62; Cu 2.85 -2.58 11.29; Cu -2.21 -1.21 -11.66; Cu 2.82 1.70 11.50; Cu -3.52 -0.41 11.50; Cu 1.61 3.90 11.29; Cu 2.80 -1.18 -11.66; Cu 0.32 3.18 -11.64; Cu -0.99 -3.41 -11.63; Cu -3.51 1.03 -11.62; Cu 1.62 -3.38 -11.62; Cu 4.14 -0.44 11.50; Cu -2.22 3.21 -11.64; Cu 4.10 1.01 -11.58; Cu -4.74 1.78 11.29; Cu 5.38 -1.18 -11.62; Cu 5.38 -2.63 11.44; Cu -6.00 1.03 -11.66"}, "notes_on_the_results": {"doubts": ["In RPBE, at the interface, there's no value. Another form or spin state lies over 0.05 eV below r²SCAN's lowest there, in that method."]}, "run_times": ["relaxations with the learned potential PET-MAD, which propose the guest's sites, 4 runs (108 to 175 atoms): 140 to 910 s each on 16 vCPUs (AMD EPYC, Intel Xeon).", "r²SCAN relaxation, 5 runs (108 to 109 atoms): 110 to 409 s each on 8 vCPUs (AMD EPYC).", "r²SCAN single point, with a search for lower electronic states, in the DFT code, 8 runs (108 to 176 atoms): 37 to 151 s each on one H100.", "r²SCAN single point, with a search for lower electronic states, in the DFT code (109 atoms): 39 s on one H200.", "PBEsol stresses of the perfect crystal, for its lattice, in the DFT code (1 atoms): 4 s on 16 vCPUs (AMD EPYC).", "PBEsol single point, with a search for lower electronic states, in the DFT code, 7 runs (108 to 176 atoms): 25 to 59 s each on one H100.", "RPBE stresses of the perfect crystal, for its lattice, in the DFT code (1 atoms): 5 s on 16 vCPUs (AMD EPYC).", "RPBE single point, with a search for lower electronic states, in the DFT code, 7 runs (108 to 176 atoms): 25 to 64 s each on one H100.", "r²SCAN relaxation, 12 runs (174 to 176 atoms): 242 to 1,061 s each on 16 vCPUs (AMD EPYC, Intel Xeon, Intel Xeon 6975P-C).", "r²SCAN single point, with a search for lower electronic states, in the DFT code, 7 runs (175 to 176 atoms): 1,083 to 4,810 s each on 16 vCPUs (AMD EPYC, AMD EPYC 9755, Intel Xeon).", "PBEsol single point, with a search for lower electronic states, in the DFT code, 2 runs (175 to 176 atoms): 647 to 1,057 s each on 16 vCPUs (Intel Xeon).", "RPBE single point, with a search for lower electronic states, in the DFT code, 2 runs (175 to 176 atoms): 605 to 764 s each on 16 vCPUs (AMD EPYC, Intel Xeon).", "r²SCAN relaxation, 9 runs (174 to 176 atoms): 17 to 31 s each on one H100.", "r²SCAN single point, with a search for lower electronic states, in the DFT code, in which at least one calculation stopped for want of memory: 181 s on 16 vCPUs (AMD EPYC)."]}